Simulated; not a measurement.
{"material": "amorphous Sr₀.₇P₀.₃O₀.₈₈N₀.₃₈ on GaN", "family": "amorphous insulators on GaN and silicon carbide", "design": {"channel": "GaN", "host": "Sr", "guest": "P", "share": 0.3, "nitrogen": 0.3}, "what": "one periodic stack of amorphous Sr₀.₇P₀.₃O₀.₈₈N₀.₃₈ and GaN(0001), with two interfaces", "formula": "Ga120Sr35H18N141O50P15", "method": "Quenched from the melt with the learned potential PET-MAD, and partly relaxed in r²SCAN with the channel's inner planes held. The barriers use this stack's line-up, HSE06 edges for the channel, and dielectric-dependent PBE0 edges for the vibrating glass. The channel is two mirrored halves, whose backs are capped with hydrogen and face each other across a gap.", "check_against_measurements": {"summary": "Barriers for holes were compared with 18 photoemission values from three groups, mostly of simple oxides on GaN. A change of insulator within one group's values was 0.63 eV off, against 1.03 eV for predicting no change, but among the metal oxides alone it was hardly better than predicting no change. Barriers for electrons failed the same check (1.6 eV off, no better than no change), and oxynitrides, the interface's own dipole and the other properties are unchecked.", "properties": {"barrier for holes": {"bar": "missed, with an error in a change of 0.63 eV, where 0.5 was allowed and predicting no change gives 1.03", "least_change_taken_as_resolved": "0.65 eV"}}, "failed": {"barrier for electrons": "an error in a change of 1.63 eV, against a bar of 0.50 and 1.60 for predicting no change"}}, "known_limit": "Against 12 measured cases on GaN and SiC, ten of this method's conduction edges were within about 0.8 eV, as often high as low. MgO's was about 3 eV too low, and that of an oxide of Al and Ti 1.5 eV too high. So a change in the barrier for electrons between insulators was no better than predicting none.", "caveats": ["By our own rule, a cell is partly crystallised if its cations' strongest Bragg peak is over half a perfect crystal's. Glassy ones have 0.15 to 0.4 of it, and some lie between.", "The hybrid's gaps of these glasses can miss those of real films by about 2 eV either way. Silica's is 9.9 eV against a measured 8.9 (Afanas'ev and Stesmans, 2000), and MgO's barriers on GaN are 2.3 eV for holes and 0.1 for electrons, against a measured 1.2 and 2.8 (Supardan and colleagues, 2019)."], "quench_ps": 13.8, "partly_crystallised": false, "strongest_bragg_peak_of_the_cations": 0.186, "barriers_ev": {"electrons": null, "holes": null}, "r2scan_gap_at_one_k_point_ev": 0.035, "largest_force_left_ev_angstrom": 0.24, "structure_from_learned_potential": {"lattice_angstrom": [[9.567, 5.524, 0.0], [-9.567, 5.524, 0.0], [0.0, 0.0, 50.292]], "sites_fractional": [["Ga", 0.0022, 0.5035, 0.5572], ["Ga", 0.1598, 0.8267, 0.5579], ["Ga", 0.0107, 0.0075, 0.5611], ["Ga", 0.1689, 0.3415, 0.5603], ["Ga", 0.3331, 0.6668, 0.5561], ["Ga", 0.3485, 0.1626, 0.5572], ["Ga", 0.4961, 0.4916, 0.5575], ["Ga", 0.6684, 0.8409, 0.5599], ["Ga", 0.4903, 0.0087, 0.5576], ["Ga", 0.6729, 0.3379, 0.5562], ["Ga", 0.8385, 0.6742, 0.5593], ["Ga", 0.8339, 0.1677, 0.5476], ["N", 0.1677, 0.6655, 0.5436], ["N", 0.3217, 0.9896, 0.5429], ["N", 0.1797, 0.176, 0.548], ["N", 0.3339, 0.5015, 0.5447], ["N", 0.4996, 0.8415, 0.5471], ["N", 0.506, 0.331, 0.5438], ["N", 0.6661, 0.669, 0.5475], ["N", 0.8395, 0.0022, 0.5456], ["N", 0.6645, 0.1657, 0.5444], ["N", 0.8364, 0.5045, 0.5452], ["N", 0.0005, 0.8409, 0.5449], ["N", 0.0013, 0.3365, 0.5446], ["Ga", 0.1672, 0.6676, 0.5054], ["Ga", 0.3308, 0.9981, 0.505], ["Ga", 0.1684, 0.1678, 0.5075], ["Ga", 0.3333, 0.4998, 0.5061], ["Ga", 0.5, 0.8344, 0.5068], ["Ga", 0.5001, 0.3331, 0.5054], ["Ga", 0.6671, 0.6666, 0.5073], ["Ga", 0.8345, 0.9964, 0.5056], ["Ga", 0.6636, 0.1664, 0.5046], ["Ga", 0.8341, 0.5015, 0.5062], ["Ga", 0.0004, 0.8345, 0.5065], ["Ga", 0.0038, 0.3372, 0.505], ["N", 0.0, 0.5, 0.4935], ["N", 0.1667, 0.8333, 0.4935], ["N", 0.0, 0.0, 0.4935], ["N", 0.1667, 0.3333, 0.4935], ["N", 0.3333, 0.6667, 0.4935], ["N", 0.3333, 0.1667, 0.4935], ["N", 0.5, 0.5, 0.4935], ["N", 0.6667, 0.8333, 0.4935], ["N", 0.5, 0.0, 0.4935], ["N", 0.6667, 0.3333, 0.4935], ["N", 0.8333, 0.6667, 0.4935], ["N", 0.8333, 0.1667, 0.4935], ["Ga", 0.0, 0.5, 0.4546], ["Ga", 0.1667, 0.8333, 0.4546], ["Ga", 0.0, 0.0, 0.4546], ["Ga", 0.1667, 0.3333, 0.4546], ["Ga", 0.3333, 0.6667, 0.4546], ["Ga", 0.3333, 0.1667, 0.4546], ["Ga", 0.5, 0.5, 0.4546], ["Ga", 0.6667, 0.8333, 0.4546], ["Ga", 0.5, 0.0, 0.4546], ["Ga", 0.6667, 0.3333, 0.4546], ["Ga", 0.8333, 0.6667, 0.4546], ["Ga", 0.8333, 0.1667, 0.4546], ["N", 0.1667, 0.6667, 0.4419], ["N", 0.3333, 1.0, 0.4419], ["N", 0.1667, 0.1667, 0.4419], ["N", 0.3333, 0.5, 0.4419], ["N", 0.5, 0.8333, 0.4419], ["N", 0.5, 0.3333, 0.4419], ["N", 0.6667, 0.6667, 0.4419], ["N", 0.8333, 1.0, 0.4419], ["N", 0.6667, 0.1667, 0.4419], ["N", 0.8333, 0.5, 0.4419], ["N", 0.0, 0.8333, 0.4419], ["N", 1.0, 0.3333, 0.4419], ["Ga", 0.1667, 0.6667, 0.403], ["Ga", 0.3333, 1.0, 0.403], ["Ga", 0.1667, 0.1667, 0.403], ["Ga", 0.3333, 0.5, 0.403], ["Ga", 0.5, 0.8333, 0.403], ["Ga", 0.5, 0.3333, 0.403], ["Ga", 0.6667, 0.6667, 0.403], ["Ga", 0.8333, 1.0, 0.403], ["Ga", 0.6667, 0.1667, 0.403], ["Ga", 0.8333, 0.5, 0.403], ["Ga", 0.0, 0.8333, 0.403], ["Ga", 1.0, 0.3333, 0.403], ["N", 0.0, 0.5, 0.3902], ["N", 0.1667, 0.8333, 0.3902], ["N", 0.0, 0.0, 0.3902], ["N", 0.1667, 0.3333, 0.3902], ["N", 0.3333, 0.6667, 0.3902], ["N", 0.3333, 0.1667, 0.3902], ["N", 0.5, 0.5, 0.3902], ["N", 0.6667, 0.8333, 0.3902], ["N", 0.5, 0.0, 0.3902], ["N", 0.6667, 0.3333, 0.3902], ["N", 0.8333, 0.6667, 0.3902], ["N", 0.8333, 0.1667, 0.3902], ["Ga", 0.0, 0.5, 0.3513], ["Ga", 0.1667, 0.8333, 0.3513], ["Ga", 0.0, 0.0, 0.3513], ["Ga", 0.1667, 0.3333, 0.3513], ["Ga", 0.3333, 0.6667, 0.3513], ["Ga", 0.3333, 0.1667, 0.3513], ["Ga", 0.5, 0.5, 0.3513], ["Ga", 0.6667, 0.8333, 0.3513], ["Ga", 0.5, 0.0, 0.3513], ["Ga", 0.6667, 0.3333, 0.3513], ["Ga", 0.8333, 0.6667, 0.3513], ["Ga", 0.8333, 0.1667, 0.3513], ["N", 0.1667, 0.6667, 0.3386], ["N", 0.3333, 1.0, 0.3386], ["N", 0.1667, 0.1667, 0.3386], ["N", 0.3333, 0.5, 0.3386], ["N", 0.5, 0.8333, 0.3386], ["N", 0.5, 0.3333, 0.3386], ["N", 0.6667, 0.6667, 0.3386], ["N", 0.8333, 1.0, 0.3386], ["N", 0.6667, 0.1667, 0.3386], ["N", 0.8333, 0.5, 0.3386], ["N", 0.0, 0.8333, 0.3386], ["N", 1.0, 0.3333, 0.3386], ["H", 0.3333, 1.0, 0.3183], ["H", 0.1667, 0.1667, 0.3183], ["H", 0.3333, 0.5, 0.3183], ["H", 0.5, 0.8333, 0.3183], ["H", 0.6667, 0.6667, 0.3183], ["H", 0.6667, 0.1667, 0.3183], ["H", 0.8333, 0.5, 0.3183], ["H", 0.0, 0.8333, 0.3183], ["H", 1.0, 0.3333, 0.3183], ["Ga", 0.0011, 0.5018, 0.0027], ["Ga", 0.167, 0.8349, 0.0016], ["Ga", 0.9991, 0.0155, 0.9999], ["Ga", 0.1487, 0.3124, 0.9993], ["Ga", 0.3309, 0.6596, 0.0038], ["Ga", 0.3359, 0.1675, 0.9995], ["Ga", 0.4981, 0.4937, 0.0002], ["Ga", 0.6627, 0.827, 0.9999], ["Ga", 0.5024, 0.9924, 0.0033], ["Ga", 0.6649, 0.3291, 0.0013], ["Ga", 0.8354, 0.667, 0.0008], ["Ga", 0.8522, 0.1667, 0.0003], ["N", 0.167, 0.6683, 0.0132], ["N", 0.3362, 0.9999, 0.0116], ["N", 0.172, 0.1635, 0.0139], ["N", 0.3254, 0.4863, 0.0104], ["N", 0.4987, 0.8249, 0.0147], ["N", 0.5014, 0.3312, 0.0134], ["N", 0.6657, 0.6615, 0.0111], ["N", 0.8254, 0.991, 0.0137], ["N", 0.6747, 0.1644, 0.0102], ["N", 0.8318, 0.4988, 0.012], ["N", 0.9992, 0.8394, 0.0107], ["N", 0.0016, 0.3392, 0.0141], ["Ga", 0.1668, 0.6671, 0.0528], ["Ga", 0.3334, 0.0009, 0.052], ["Ga", 0.1678, 0.1663, 0.0524], ["Ga", 0.3319, 0.4967, 0.0517], ["Ga", 0.5008, 0.8325, 0.0532], ["Ga", 0.4995, 0.3328, 0.0523], ["Ga", 0.6664, 0.6664, 0.0518], ["Ga", 0.8321, 0.9984, 0.0525], ["Ga", 0.6688, 0.1669, 0.0518], ["Ga", 0.8329, 0.4998, 0.0523], ["Ga", 0.9998, 0.8351, 0.0517], ["Ga", 0.0006, 0.3339, 0.0529], ["N", 0.0, 0.5, 0.0644], ["N", 0.1667, 0.8333, 0.0644], ["N", 0.0, 0.0, 0.0644], ["N", 0.1667, 0.3333, 0.0644], ["N", 0.3333, 0.6667, 0.0644], ["N", 0.3333, 0.1667, 0.0644], ["N", 0.5, 0.5, 0.0644], ["N", 0.6667, 0.8333, 0.0644], ["N", 0.5, 0.0, 0.0644], ["N", 0.6667, 0.3333, 0.0644], ["N", 0.8333, 0.6667, 0.0644], ["N", 0.8333, 0.1667, 0.0644], ["Ga", 0.0, 0.5, 0.1033], ["Ga", 0.1667, 0.8333, 0.1033], ["Ga", 0.0, 0.0, 0.1033], ["Ga", 0.1667, 0.3333, 0.1033], ["Ga", 0.3333, 0.6667, 0.1033], ["Ga", 0.3333, 0.1667, 0.1033], ["Ga", 0.5, 0.5, 0.1033], ["Ga", 0.6667, 0.8333, 0.1033], ["Ga", 0.5, 0.0, 0.1033], ["Ga", 0.6667, 0.3333, 0.1033], ["Ga", 0.8333, 0.6667, 0.1033], ["Ga", 0.8333, 0.1667, 0.1033], ["N", 0.1667, 0.6667, 0.116], ["N", 0.3333, 1.0, 0.116], ["N", 0.1667, 0.1667, 0.116], ["N", 0.3333, 0.5, 0.116], ["N", 0.5, 0.8333, 0.116], ["N", 0.5, 0.3333, 0.116], ["N", 0.6667, 0.6667, 0.116], ["N", 0.8333, 1.0, 0.116], ["N", 0.6667, 0.1667, 0.116], ["N", 0.8333, 0.5, 0.116], ["N", 0.0, 0.8333, 0.116], ["N", 1.0, 0.3333, 0.116], ["Ga", 0.1667, 0.6667, 0.1549], ["Ga", 0.3333, 1.0, 0.1549], ["Ga", 0.1667, 0.1667, 0.1549], ["Ga", 0.3333, 0.5, 0.1549], ["Ga", 0.5, 0.8333, 0.1549], ["Ga", 0.5, 0.3333, 0.1549], ["Ga", 0.6667, 0.6667, 0.1549], ["Ga", 0.8333, 1.0, 0.1549], ["Ga", 0.6667, 0.1667, 0.1549], ["Ga", 0.8333, 0.5, 0.1549], ["Ga", 0.0, 0.8333, 0.1549], ["Ga", 1.0, 0.3333, 0.1549], ["N", 0.0, 0.5, 0.1677], ["N", 0.1667, 0.8333, 0.1677], ["N", 0.0, 0.0, 0.1677], ["N", 0.1667, 0.3333, 0.1677], ["N", 0.3333, 0.6667, 0.1677], ["N", 0.3333, 0.1667, 0.1677], ["N", 0.5, 0.5, 0.1677], ["N", 0.6667, 0.8333, 0.1677], ["N", 0.5, 0.0, 0.1677], ["N", 0.6667, 0.3333, 0.1677], ["N", 0.8333, 0.6667, 0.1677], ["N", 0.8333, 0.1667, 0.1677], ["Ga", 0.0, 0.5, 0.2066], ["Ga", 0.1667, 0.8333, 0.2066], ["Ga", 0.0, 0.0, 0.2066], ["Ga", 0.1667, 0.3333, 0.2066], ["Ga", 0.3333, 0.6667, 0.2066], ["Ga", 0.3333, 0.1667, 0.2066], ["Ga", 0.5, 0.5, 0.2066], ["Ga", 0.6667, 0.8333, 0.2066], ["Ga", 0.5, 0.0, 0.2066], ["Ga", 0.6667, 0.3333, 0.2066], ["Ga", 0.8333, 0.6667, 0.2066], ["Ga", 0.8333, 0.1667, 0.2066], ["N", 0.1667, 0.6667, 0.2193], ["N", 0.3333, 1.0, 0.2193], ["N", 0.1667, 0.1667, 0.2193], ["N", 0.3333, 0.5, 0.2193], ["N", 0.5, 0.8333, 0.2193], ["N", 0.5, 0.3333, 0.2193], ["N", 0.6667, 0.6667, 0.2193], ["N", 0.8333, 1.0, 0.2193], ["N", 0.6667, 0.1667, 0.2193], ["N", 0.8333, 0.5, 0.2193], ["N", 0.0, 0.8333, 0.2193], ["N", 1.0, 0.3333, 0.2193], ["H", 0.3333, 1.0, 0.2396], ["H", 0.1667, 0.1667, 0.2396], ["H", 0.3333, 0.5, 0.2396], ["H", 0.5, 0.8333, 0.2396], ["H", 0.6667, 0.6667, 0.2396], ["H", 0.6667, 0.1667, 0.2396], ["H", 0.8333, 0.5, 0.2396], ["H", 0.0, 0.8333, 0.2396], ["H", 1.0, 0.3333, 0.2396], ["O", 0.5352, 0.1884, 0.7643], ["N", 0.8941, 0.6872, 0.5956], ["Sr", 0.0451, 0.7316, 0.7648], ["O", 0.6308, 0.9673, 0.8502], ["N", 0.1782, 0.5435, 0.6387], ["Sr", 0.0196, 0.2648, 0.7588], ["Sr", 0.6926, 0.7866, 0.7748], ["O", 0.7912, 0.2629, 0.7614], ["N", 0.0385, 0.548, 0.5959], ["O", 0.6117, 0.0038, 0.769], ["Sr", 0.2079, 0.5641, 0.9267], ["N", 0.7084, 0.7817, 0.7233], ["O", 0.1822, 0.4419, 0.8012], ["O", 0.1382, 0.3376, 0.9043], ["Sr", 0.9629, 0.8871, 0.6347], ["Sr", 0.0476, 0.8522, 0.8893], ["P", 0.7903, 0.5217, 0.864], ["P", 0.5617, 0.1973, 0.6096], ["O", 0.8711, 0.6564, 0.9595], ["O", 0.3106, 0.6469, 0.5945], ["N", 0.1374, 0.3681, 0.5972], ["O", 0.4563, 0.8053, 0.9247], ["N", 0.7849, 0.3937, 0.676], ["O", 0.297, 0.3457, 0.8665], ["O", 0.8106, 0.653, 0.7868], ["N", 0.3992, 0.4033, 0.7983], ["P", 0.1662, 0.5174, 0.6068], ["N", 0.2025, 0.7997, 0.8174], ["Sr", 0.7158, 0.7032, 0.9258], ["N", 0.6012, 0.4979, 0.7249], ["Sr", 0.6055, 0.153, 0.6738], ["N", 0.382, 0.1793, 0.6957], ["Sr", 0.278, 0.2533, 0.6155], ["O", 0.2134, 0.7348, 0.7308], ["Sr", 0.559, 0.646, 0.6162], ["O", 0.1015, 0.7628, 0.6278], ["Sr", 0.3641, 0.8671, 0.6234], ["O", 0.5131, 0.3256, 0.9213], ["O", 0.527, 0.2738, 0.6313], ["Sr", 0.9876, 0.964, 0.7217], ["O", 0.3544, 0.6752, 0.9656], ["P", 0.7024, 0.876, 0.8524], ["O", 0.3049, 0.9782, 0.8955], ["Sr", 0.1647, 0.2196, 0.8211], ["P", 0.3068, 0.5685, 0.6577], ["P", 0.4952, 0.3303, 0.9522], ["N", 0.8872, 0.6763, 0.7229], ["Sr", 0.0886, 0.5462, 0.8363], ["N", 0.0686, 0.9705, 0.7756], ["O", 0.6917, 0.3142, 0.5936], ["Sr", 0.4166, 0.8396, 0.879], ["O", 0.067, 0.3231, 0.8559], ["O", 0.6758, 0.797, 0.8254], ["Sr", 0.3717, 0.6487, 0.732], ["Sr", 0.4588, 0.0651, 0.9319], ["O", 0.6568, 0.461, 0.8462], ["O", 0.4137, 0.0243, 0.8379], ["O", 0.6114, 0.1032, 0.6233], ["P", 0.1946, 0.399, 0.8758], ["O", 0.4649, 0.4402, 0.592], ["O", 0.8662, 0.0342, 0.6552], ["O", 0.0462, 0.1973, 0.7175], ["Sr", 0.3676, 0.2881, 0.7422], ["Sr", 0.0623, 0.2537, 0.6744], ["Sr", 0.5479, 0.4296, 0.675], ["P", 0.6416, 0.1412, 0.7554], ["Sr", 0.4728, 0.8787, 0.8064], ["O", 0.6254, 0.7673, 0.8745], ["N", 0.0001, 0.1704, 0.9723], ["N", 0.6329, 0.814, 0.961], ["O", 0.9316, 0.9349, 0.9195], ["O", 0.6733, 0.8703, 0.5957], ["N", 0.2622, 0.5652, 0.874], ["Sr", 0.8272, 0.1813, 0.872], ["Sr", 0.1382, 0.1463, 0.9351], ["O", 0.4907, 0.9413, 0.9661], ["O", 0.0258, 0.0415, 0.597], ["O", 0.6213, 0.1175, 0.7248], ["N", 0.1719, 0.0117, 0.8424], ["O", 0.1942, 0.1068, 0.6563], ["Sr", 0.8404, 0.0979, 0.6118], ["Sr", 0.4869, 0.5571, 0.8431], ["O", 0.8304, 0.4066, 0.8687], ["O", 0.3543, 0.4598, 0.6517], ["O", 0.1503, 0.9325, 0.6922], ["N", 0.0012, 0.039, 0.7811], ["P", 0.0489, 0.71, 0.5989], ["N", 0.4266, 0.6588, 0.7845], ["Sr", 0.8047, 0.4928, 0.632], ["O", 0.709, 0.1591, 0.9128], ["P", 0.0136, 0.6678, 0.9523], ["O", 0.1398, 0.8018, 0.9629], ["O", 0.3451, 0.9896, 0.6609], ["O", 0.8597, 0.9702, 0.8565], ["P", 0.7327, 0.651, 0.7241], ["O", 0.273, 0.4339, 0.7564], ["P", 0.2542, 0.941, 0.8323], ["Sr", 0.7759, 0.4065, 0.7221], ["Sr", 0.0801, 0.6783, 0.6898], ["O", 0.0111, 0.5316, 0.9629], ["Sr", 0.78, 0.3971, 0.9222], ["P", 0.331, 0.4926, 0.7862], ["O", 0.9183, 0.6473, 0.8508], ["N", 0.1681, 0.0086, 0.758], ["O", 0.7627, 0.5693, 0.891], ["O", 0.2548, 0.5536, 0.6866], ["P", 0.2728, 0.0608, 0.6765], ["Sr", 0.8036, 0.0431, 0.939], ["Sr", 0.6809, 0.8285, 0.6751], ["Sr", 0.9324, 0.8339, 0.8195], ["P", 0.4893, 0.8074, 0.9549], ["O", 0.7178, 0.6652, 0.6514], ["Sr", 0.6368, 0.4203, 0.7942], ["Sr", 0.3413, 0.982, 0.7305], ["N", 0.354, 0.1955, 0.9612], ["Sr", 0.4024, 0.1929, 0.872], ["O", 0.5164, 0.4759, 0.9607], ["O", 0.6299, 0.3242, 0.9628], ["O", 0.0279, 0.657, 0.922], ["O", 0.4371, 0.7183, 0.6532], ["N", 0.4357, 0.1, 0.589]]}, "structure_after_r2scan": {"lattice_angstrom": [[9.567, 5.524, 0.0], [-9.567, 5.524, 0.0], [0.0, 0.0, 50.292]], "sites_fractional": [["Ga", 0.9999, 0.4994, 0.5574], ["Ga", 0.1586, 0.8265, 0.5576], ["Ga", 0.0052, 0.0075, 0.5614], ["Ga", 0.1645, 0.3413, 0.5602], ["Ga", 0.3317, 0.6668, 0.5565], ["Ga", 0.3465, 0.1612, 0.5571], ["Ga", 0.4945, 0.4901, 0.558], ["Ga", 0.6707, 0.8431, 0.5605], ["Ga", 0.4925, 0.0107, 0.5572], ["Ga", 0.6712, 0.3355, 0.5563], ["Ga", 0.8366, 0.6727, 0.5594], ["Ga", 0.8323, 0.1697, 0.5581], ["N", 0.1659, 0.6649, 0.5439], ["N", 0.3215, 0.9891, 0.5429], ["N", 0.1782, 0.1755, 0.5485], ["N", 0.3333, 0.5018, 0.545], ["N", 0.4988, 0.8402, 0.5475], ["N", 0.5041, 0.3305, 0.544], ["N", 0.6645, 0.6675, 0.5477], ["N", 0.838, 0.0022, 0.5455], ["N", 0.6631, 0.1665, 0.5441], ["N", 0.8352, 0.5036, 0.5454], ["N", 0.9996, 0.8402, 0.5452], ["N", 0.0001, 0.3356, 0.5444], ["Ga", 0.1666, 0.6667, 0.5057], ["Ga", 0.3313, 0.9981, 0.5051], ["Ga", 0.1678, 0.1678, 0.5078], ["Ga", 0.3327, 0.4995, 0.5064], ["Ga", 0.5005, 0.8346, 0.507], ["Ga", 0.5006, 0.3331, 0.5057], ["Ga", 0.667, 0.6673, 0.5077], ["Ga", 0.8345, 0.9999, 0.5069], ["Ga", 0.6666, 0.1665, 0.5057], ["Ga", 0.834, 0.501, 0.5064], ["Ga", 1.0, 0.8351, 0.5068], ["Ga", 0.0003, 0.3338, 0.5061], ["N", 0.0, 0.5, 0.4935], ["N", 0.1667, 0.8333, 0.4935], ["N", 0.0, 0.0, 0.4935], ["N", 0.1667, 0.3333, 0.4935], ["N", 0.3333, 0.6667, 0.4935], ["N", 0.3333, 0.1667, 0.4935], ["N", 0.5, 0.5, 0.4935], ["N", 0.6667, 0.8333, 0.4935], ["N", 0.5, 0.0, 0.4935], ["N", 0.6667, 0.3333, 0.4935], ["N", 0.8333, 0.6667, 0.4935], ["N", 0.8333, 0.1667, 0.4935], ["Ga", 0.0, 0.5, 0.4546], ["Ga", 0.1667, 0.8333, 0.4546], ["Ga", 0.0, 0.0, 0.4546], ["Ga", 0.1667, 0.3333, 0.4546], ["Ga", 0.3333, 0.6667, 0.4546], ["Ga", 0.3333, 0.1667, 0.4546], ["Ga", 0.5, 0.5, 0.4546], ["Ga", 0.6667, 0.8333, 0.4546], ["Ga", 0.5, 0.0, 0.4546], ["Ga", 0.6667, 0.3333, 0.4546], ["Ga", 0.8333, 0.6667, 0.4546], ["Ga", 0.8333, 0.1667, 0.4546], ["N", 0.1667, 0.6667, 0.4419], ["N", 0.3333, 1.0, 0.4419], ["N", 0.1667, 0.1667, 0.4419], ["N", 0.3333, 0.5, 0.4419], ["N", 0.5, 0.8333, 0.4419], ["N", 0.5, 0.3333, 0.4419], ["N", 0.6667, 0.6667, 0.4419], ["N", 0.8333, 1.0, 0.4419], ["N", 0.6667, 0.1667, 0.4419], ["N", 0.8333, 0.5, 0.4419], ["N", 0.0, 0.8333, 0.4419], ["N", 1.0, 0.3333, 0.4419], ["Ga", 0.1667, 0.6667, 0.403], ["Ga", 0.3333, 1.0, 0.403], ["Ga", 0.1667, 0.1667, 0.403], ["Ga", 0.3333, 0.5, 0.403], ["Ga", 0.5, 0.8333, 0.403], ["Ga", 0.5, 0.3333, 0.403], ["Ga", 0.6667, 0.6667, 0.403], ["Ga", 0.8333, 1.0, 0.403], ["Ga", 0.6667, 0.1667, 0.403], ["Ga", 0.8333, 0.5, 0.403], ["Ga", 0.0, 0.8333, 0.403], ["Ga", 1.0, 0.3333, 0.403], ["N", 0.0, 0.5, 0.3902], ["N", 0.1667, 0.8333, 0.3902], ["N", 0.0, 0.0, 0.3902], ["N", 0.1667, 0.3333, 0.3902], ["N", 0.3333, 0.6667, 0.3902], ["N", 0.3333, 0.1667, 0.3902], ["N", 0.5, 0.5, 0.3902], ["N", 0.6667, 0.8333, 0.3902], ["N", 0.5, 0.0, 0.3902], ["N", 0.6667, 0.3333, 0.3902], ["N", 0.8333, 0.6667, 0.3902], ["N", 0.8333, 0.1667, 0.3902], ["Ga", 0.0, 0.5, 0.3513], ["Ga", 0.1667, 0.8333, 0.3513], ["Ga", 0.0, 0.0, 0.3513], ["Ga", 0.1667, 0.3333, 0.3513], ["Ga", 0.3333, 0.6667, 0.3513], ["Ga", 0.3333, 0.1667, 0.3513], ["Ga", 0.5, 0.5, 0.3513], ["Ga", 0.6667, 0.8333, 0.3513], ["Ga", 0.5, 0.0, 0.3513], ["Ga", 0.6667, 0.3333, 0.3513], ["Ga", 0.8333, 0.6667, 0.3513], ["Ga", 0.8333, 0.1667, 0.3513], ["N", 0.1667, 0.6667, 0.3386], ["N", 0.3333, 1.0, 0.3386], ["N", 0.1667, 0.1667, 0.3386], ["N", 0.3333, 0.5, 0.3386], ["N", 0.5, 0.8333, 0.3386], ["N", 0.5, 0.3333, 0.3386], ["N", 0.6667, 0.6667, 0.3386], ["N", 0.8333, 1.0, 0.3386], ["N", 0.6667, 0.1667, 0.3386], ["N", 0.8333, 0.5, 0.3386], ["N", 0.0, 0.8333, 0.3386], ["N", 1.0, 0.3333, 0.3386], ["H", 0.3333, 1.0, 0.3183], ["H", 0.1667, 0.1667, 0.3183], ["H", 0.3333, 0.5, 0.3183], ["H", 0.5, 0.8333, 0.3183], ["H", 0.6667, 0.6667, 0.3183], ["H", 0.6667, 0.1667, 0.3183], ["H", 0.8333, 0.5, 0.3183], ["H", 0.0, 0.8333, 0.3183], ["H", 1.0, 0.3333, 0.3183], ["Ga", 0.9999, 0.4992, 0.0016], ["Ga", 0.1647, 0.8355, 0.0016], ["Ga", 0.0033, 0.025, 0.9977], ["Ga", 0.1467, 0.3077, 0.9977], ["Ga", 0.3325, 0.6625, 0.0032], ["Ga", 0.3354, 0.1688, 0.9999], ["Ga", 0.4968, 0.4966, 0.9998], ["Ga", 0.668, 0.8374, 0.9987], ["Ga", 0.4997, 0.9949, 0.0032], ["Ga", 0.6636, 0.331, 0.0013], ["Ga", 0.8356, 0.6696, 0.0004], ["Ga", 0.833, 0.1764, 0.9928], ["N", 0.1665, 0.6682, 0.013], ["N", 0.3321, 0.9986, 0.0123], ["N", 0.1744, 0.1655, 0.015], ["N", 0.3258, 0.4894, 0.0108], ["N", 0.4999, 0.8281, 0.0145], ["N", 0.5009, 0.336, 0.0136], ["N", 0.666, 0.6659, 0.0106], ["N", 0.8295, 0.0017, 0.0118], ["N", 0.6593, 0.1659, 0.0132], ["N", 0.8325, 0.501, 0.0121], ["N", 0.9984, 0.8403, 0.0112], ["N", 0.9993, 0.3358, 0.0126], ["Ga", 0.1664, 0.6667, 0.0522], ["Ga", 0.3335, 0.001, 0.0517], ["Ga", 0.1674, 0.1664, 0.0523], ["Ga", 0.3309, 0.4958, 0.0509], ["Ga", 0.5013, 0.8331, 0.0527], ["Ga", 0.4997, 0.333, 0.0519], ["Ga", 0.6664, 0.6673, 0.051], ["Ga", 0.833, 0.0011, 0.0504], ["Ga", 0.6675, 0.1669, 0.0515], ["Ga", 0.8329, 0.4998, 0.0518], ["Ga", 0.9996, 0.8364, 0.051], ["Ga", 0.9992, 0.3319, 0.0511], ["N", 0.0, 0.5, 0.0644], ["N", 0.1667, 0.8333, 0.0644], ["N", 0.0, 0.0, 0.0644], ["N", 0.1667, 0.3333, 0.0644], ["N", 0.3333, 0.6667, 0.0644], ["N", 0.3333, 0.1667, 0.0644], ["N", 0.5, 0.5, 0.0644], ["N", 0.6667, 0.8333, 0.0644], ["N", 0.5, 0.0, 0.0644], ["N", 0.6667, 0.3333, 0.0644], ["N", 0.8333, 0.6667, 0.0644], ["N", 0.8333, 0.1667, 0.0644], ["Ga", 0.0, 0.5, 0.1033], ["Ga", 0.1667, 0.8333, 0.1033], ["Ga", 0.0, 0.0, 0.1033], ["Ga", 0.1667, 0.3333, 0.1033], ["Ga", 0.3333, 0.6667, 0.1033], ["Ga", 0.3333, 0.1667, 0.1033], ["Ga", 0.5, 0.5, 0.1033], ["Ga", 0.6667, 0.8333, 0.1033], ["Ga", 0.5, 0.0, 0.1033], ["Ga", 0.6667, 0.3333, 0.1033], ["Ga", 0.8333, 0.6667, 0.1033], ["Ga", 0.8333, 0.1667, 0.1033], ["N", 0.1667, 0.6667, 0.116], ["N", 0.3333, 1.0, 0.116], ["N", 0.1667, 0.1667, 0.116], ["N", 0.3333, 0.5, 0.116], ["N", 0.5, 0.8333, 0.116], ["N", 0.5, 0.3333, 0.116], ["N", 0.6667, 0.6667, 0.116], ["N", 0.8333, 1.0, 0.116], ["N", 0.6667, 0.1667, 0.116], ["N", 0.8333, 0.5, 0.116], ["N", 0.0, 0.8333, 0.116], ["N", 1.0, 0.3333, 0.116], ["Ga", 0.1667, 0.6667, 0.1549], ["Ga", 0.3333, 1.0, 0.1549], ["Ga", 0.1667, 0.1667, 0.1549], ["Ga", 0.3333, 0.5, 0.1549], ["Ga", 0.5, 0.8333, 0.1549], ["Ga", 0.5, 0.3333, 0.1549], ["Ga", 0.6667, 0.6667, 0.1549], ["Ga", 0.8333, 1.0, 0.1549], ["Ga", 0.6667, 0.1667, 0.1549], ["Ga", 0.8333, 0.5, 0.1549], ["Ga", 0.0, 0.8333, 0.1549], ["Ga", 1.0, 0.3333, 0.1549], ["N", 0.0, 0.5, 0.1677], ["N", 0.1667, 0.8333, 0.1677], ["N", 0.0, 0.0, 0.1677], ["N", 0.1667, 0.3333, 0.1677], ["N", 0.3333, 0.6667, 0.1677], ["N", 0.3333, 0.1667, 0.1677], ["N", 0.5, 0.5, 0.1677], ["N", 0.6667, 0.8333, 0.1677], ["N", 0.5, 0.0, 0.1677], ["N", 0.6667, 0.3333, 0.1677], ["N", 0.8333, 0.6667, 0.1677], ["N", 0.8333, 0.1667, 0.1677], ["Ga", 0.0, 0.5, 0.2066], ["Ga", 0.1667, 0.8333, 0.2066], ["Ga", 0.0, 0.0, 0.2066], ["Ga", 0.1667, 0.3333, 0.2066], ["Ga", 0.3333, 0.6667, 0.2066], ["Ga", 0.3333, 0.1667, 0.2066], ["Ga", 0.5, 0.5, 0.2066], ["Ga", 0.6667, 0.8333, 0.2066], ["Ga", 0.5, 0.0, 0.2066], ["Ga", 0.6667, 0.3333, 0.2066], ["Ga", 0.8333, 0.6667, 0.2066], ["Ga", 0.8333, 0.1667, 0.2066], ["N", 0.1667, 0.6667, 0.2193], ["N", 0.3333, 1.0, 0.2193], ["N", 0.1667, 0.1667, 0.2193], ["N", 0.3333, 0.5, 0.2193], ["N", 0.5, 0.8333, 0.2193], ["N", 0.5, 0.3333, 0.2193], ["N", 0.6667, 0.6667, 0.2193], ["N", 0.8333, 1.0, 0.2193], ["N", 0.6667, 0.1667, 0.2193], ["N", 0.8333, 0.5, 0.2193], ["N", 0.0, 0.8333, 0.2193], ["N", 1.0, 0.3333, 0.2193], ["H", 0.3333, 1.0, 0.2396], ["H", 0.1667, 0.1667, 0.2396], ["H", 0.3333, 0.5, 0.2396], ["H", 0.5, 0.8333, 0.2396], ["H", 0.6667, 0.6667, 0.2396], ["H", 0.6667, 0.1667, 0.2396], ["H", 0.8333, 0.5, 0.2396], ["H", 0.0, 0.8333, 0.2396], ["H", 1.0, 0.3333, 0.2396], ["O", 0.529, 0.1336, 0.7641], ["N", 0.8893, 0.6832, 0.5959], ["Sr", 0.0199, 0.7188, 0.7634], ["O", 0.6123, 0.9608, 0.8458], ["N", 0.1706, 0.5397, 0.6393], ["Sr", 0.0162, 0.2672, 0.76], ["Sr", 0.6658, 0.7692, 0.7755], ["O", 0.7809, 0.2195, 0.7513], ["N", 0.0348, 0.5449, 0.5963], ["O", 0.6227, 0.9673, 0.7653], ["Sr", 0.2084, 0.5732, 0.9268], ["N", 0.6934, 0.7743, 0.7242], ["O", 0.1639, 0.4361, 0.8022], ["O", 0.1412, 0.3471, 0.9064], ["Sr", 0.9534, 0.8795, 0.6347], ["Sr", 0.054, 0.858, 0.8877], ["P", 0.7782, 0.5282, 0.865], ["P", 0.5536, 0.1958, 0.6097], ["O", 0.8718, 0.6661, 0.9602], ["O", 0.3071, 0.6487, 0.5954], ["N", 0.1431, 0.371, 0.5977], ["O", 0.4524, 0.8124, 0.9245], ["N", 0.7733, 0.3909, 0.6773], ["O", 0.2918, 0.3524, 0.8678], ["O", 0.7932, 0.6461, 0.788], ["N", 0.3899, 0.4139, 0.8006], ["P", 0.1637, 0.5164, 0.6072], ["N", 0.2192, 0.8119, 0.8277], ["Sr", 0.7226, 0.7264, 0.9231], ["N", 0.5854, 0.489, 0.7258], ["Sr", 0.5935, 0.1471, 0.673], ["N", 0.3733, 0.1753, 0.6951], ["Sr", 0.2717, 0.2455, 0.6143], ["O", 0.1927, 0.7279, 0.7311], ["Sr", 0.5487, 0.6411, 0.6169], ["O", 0.0939, 0.7572, 0.6282], ["Sr", 0.3566, 0.8663, 0.6231], ["O", 0.5106, 0.3252, 0.9219], ["O", 0.5193, 0.2692, 0.6324], ["Sr", 0.9727, 0.9576, 0.72], ["O", 0.3603, 0.6776, 0.9655], ["P", 0.6956, 0.882, 0.851], ["O", 0.3159, 0.991, 0.8931], ["Sr", 0.1513, 0.2228, 0.8231], ["P", 0.2983, 0.5676, 0.6587], ["P", 0.496, 0.3306, 0.9527], ["N", 0.8716, 0.6695, 0.7231], ["Sr", 0.0846, 0.5505, 0.8362], ["N", 0.0594, 0.9684, 0.7765], ["O", 0.6805, 0.3163, 0.5943], ["Sr", 0.408, 0.8377, 0.877], ["O", 0.0582, 0.3273, 0.8586], ["O", 0.68, 0.7931, 0.8261], ["Sr", 0.3617, 0.6596, 0.7328], ["Sr", 0.4702, 0.0695, 0.9298], ["O", 0.6414, 0.4641, 0.8482], ["O", 0.4163, 0.0731, 0.8334], ["O", 0.6046, 0.1022, 0.6236], ["P", 0.1892, 0.4045, 0.8774], ["O", 0.464, 0.4388, 0.5925], ["O", 0.868, 0.0275, 0.6606], ["O", 0.0845, 0.2077, 0.7199], ["Sr", 0.3239, 0.2835, 0.7366], ["Sr", 0.0712, 0.2508, 0.6752], ["Sr", 0.5462, 0.4274, 0.6744], ["P", 0.6314, 0.0934, 0.7504], ["Sr", 0.4622, 0.9079, 0.8028], ["O", 0.6223, 0.7829, 0.8747], ["N", 0.0383, 0.1684, 0.9699], ["N", 0.6375, 0.83, 0.9601], ["O", 0.9426, 0.9402, 0.9182], ["O", 0.6732, 0.8622, 0.5968], ["N", 0.2568, 0.5706, 0.8754], ["Sr", 0.806, 0.1885, 0.8668], ["Sr", 0.1599, 0.1503, 0.9318], ["O", 0.4773, 0.94, 0.9665], ["O", 0.0221, 0.0375, 0.5977], ["O", 0.5828, 0.0536, 0.7212], ["N", 0.1619, 0.0203, 0.8447], ["O", 0.1867, 0.104, 0.6558], ["Sr", 0.8314, 0.0877, 0.6147], ["Sr", 0.4737, 0.5679, 0.8426], ["O", 0.8229, 0.4167, 0.869], ["O", 0.3441, 0.4562, 0.6545], ["O", 0.1389, 0.9295, 0.6917], ["N", 0.0125, 0.0521, 0.7834], ["P", 0.0436, 0.7058, 0.599], ["N", 0.4058, 0.6657, 0.7893], ["Sr", 0.8001, 0.4871, 0.6317], ["O", 0.708, 0.1651, 0.9098], ["P", 0.0132, 0.6768, 0.9524], ["O", 0.14, 0.8088, 0.9634], ["O", 0.3341, 0.9825, 0.6611], ["O", 0.8494, 0.9878, 0.8555], ["P", 0.7161, 0.6427, 0.7242], ["O", 0.2679, 0.4487, 0.758], ["P", 0.2578, 0.9637, 0.8354], ["Sr", 0.7582, 0.3967, 0.7235], ["Sr", 0.0631, 0.6665, 0.6889], ["O", 0.0117, 0.5414, 0.9628], ["Sr", 0.7846, 0.4015, 0.9223], ["P", 0.3167, 0.4981, 0.7882], ["O", 0.9028, 0.6569, 0.8521], ["N", 0.1524, 0.9939, 0.7582], ["O", 0.7513, 0.5702, 0.8927], ["O", 0.2463, 0.5583, 0.6876], ["P", 0.2635, 0.0566, 0.6759], ["Sr", 0.8271, 0.0698, 0.9372], ["Sr", 0.6678, 0.8233, 0.6763], ["Sr", 0.9258, 0.837, 0.8194], ["P", 0.4901, 0.8153, 0.9544], ["O", 0.7094, 0.6622, 0.6523], ["Sr", 0.618, 0.4155, 0.7954], ["Sr", 0.3241, 0.9771, 0.7294], ["N", 0.3626, 0.1905, 0.9621], ["Sr", 0.4177, 0.2221, 0.8717], ["O", 0.5054, 0.4716, 0.9612], ["O", 0.637, 0.339, 0.9632], ["O", 0.0261, 0.6667, 0.9222], ["O", 0.4291, 0.7161, 0.6539], ["N", 0.4272, 0.0981, 0.5896]]}, "definitions": "The barrier for holes is the channel's valence edge less the insulator's, and that for electrons is the insulator's conduction edge less the channel's. By our own rule, the glass's valence edge passes over one filled level for every 20 anions, which in oxides usually puts it 0.2 to 0.7 eV under the highest, and with nitrogen can put it further. Its conduction edge passes over up to as many empty levels that are spread over fewer than ten atoms.", "notes_on_the_results": {"why_null": "Most of this design's stacks have no gap, so charge can cross their interfaces and pin the line-up. The mean barriers are left null, as are those of each stack with no gap."}, "run_times": ["r²SCAN and HSE06 on the channel's crystal (4 atoms): 11 s on 16 vCPUs (Intel Xeon).", "melt, quench and vibrations of the glass with PET-MAD, 6 runs (106 atoms): 1,829 to 1,896 s each on 4 vCPUs (AMD EPYC).", "r²SCAN relaxation of the glass in the DFT code, 6 runs (106 atoms): 182 to 665 s each on 16 vCPUs (AMD EPYC, Intel Xeon).", "levels of the glass in the DFT code, once with HSE06 and twice with dielectric-dependent PBE0, 6 runs (106 atoms): 211 to 409 s each on 16 vCPUs (AMD EPYC, Intel Xeon).", "melt and quench of the insulator on the channel with PET-MAD, 10 runs (289 atoms): 695 to 4,413 s each on 16 vCPUs (AMD EPYC, Intel Xeon).", "r²SCAN relaxation of the stack in the DFT code, 10 runs (379 atoms): 596 to 2,783 s each on 16 vCPUs (AMD EPYC, Intel Xeon)."]}